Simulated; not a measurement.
{"formula": "AgBi3O2(PO4)2", "space_group": "P1", "property": "point defect", "of": {"defect": "Sn on Bi's site", "site": ["Bi", "1a", 0.18, 0.5857, 0.072]}, "method": {"name": "HSE06 supercell at one k-point, with the atoms held where r²SCAN left them after a search in PBEsol, and corrected for its size", "program": "VASP 6.6.1, with our DFT code for the band gap and the permittivities, and pydefect 0.10.1 for the correction"}, "notes": ["Only the nearest neighbours are listed, so longer bonds may be left out.", "In such a compound of Bi, HSE06's gap may be too wide as well as too narrow, and the levels' depths err with it.", "The remaining notes are on the crystal's structure and ground state.", "r²SCAN puts Cu's and Ag's filled d levels too high, so such a compound's gap is typically 0.8 to 1.5 eV too narrow, and can close.", "With spin–orbit coupling a gap in r²SCAN is usually too narrow, so it needn't be nearer the real one than the gap without."], "structure": {"cell": {"a": 5.673, "b": 6.636, "c": 6.885, "alpha": 105.64, "beta": 109.56, "gamma": 99.34}, "sites": [["Ag", "1a", 0, 0, 0], ["Bi", "1a", 0.18, 0.5857, 0.072], ["Bi", "1a", 0.4304, 0.1922, 0.7336], ["Bi", "1a", 0.7499, 0.4104, 0.327], ["P", "1a", 0.3911, 0.6506, 0.6555], ["P", "1a", 0.8098, 0.9665, 0.4295], ["O", "1a", 0.2112, 0.6411, 0.4251], ["O", "1a", 0.2132, 0.5123, 0.7303], ["O", "1a", 0.3527, 0.3189, 0.064], ["O", "1a", 0.5036, 0.8876, 0.8157], ["O", "1a", 0.5965, 0.0818, 0.4408], ["O", "1a", 0.6054, 0.5406, 0.6436], ["O", "1a", 0.6696, 0.7254, 0.2754], ["O", "1a", 0.8249, 0.3502, 0.0138], ["O", "1a", 0.9751, 0.0839, 0.3334], ["O", "1a", 0.9912, 0.9746, 0.6555]], "relaxed_in": "r²SCAN", "starting_structure": "a guess, made by putting other elements into another crystal's structure, and relaxing or resizing it with learned potentials"}, "values": {"host_band_gap_eV": 3.72, "stable_charges": [1, -1], "transition_levels": [{"charges": "+1/-1", "above_valence_band_eV": 1.5, "below_conduction_band_eV": 2.23}]}, "ground_state": {"method": "r²SCAN", "program": "our DFT code", "energy_above_hull_meV_per_atom": 5, "magnetic_order": "none"}, "notes_on_the_results": {"notes": ["Charges from +1 to −1 were calculated, in a supercell of 80 atoms whose images lie 10.8 Å apart. There, at one mean-value k-point, away from Γ, VASP relaxed eleven defect structures with PBEsol, and then, with r²SCAN, the best at each charge that the defect held. A relaxation stops, often at its first step in the second functional, once it is predicted to gain under 4 meV more in the first or 8 meV in the second, and that gain is counted. One that runs out of steps may have up to 50 meV left. The size correction (after Kumagai and Oba) uses a static permittivity of 17 to 32 by axis. Of three sites it is on the one that is lowest at a charge of −1, by 0.74 and 0.81 eV in PBEsol. Its other charges were started only there, and on another site its levels may differ.", "VASP then ran HSE06 on four of the defect's structures and on the perfect cell, with the atoms held. Those are the states that were stable in r²SCAN or might become so, and the hybrid hasn't tested any other charge. The valence-band top is the perfect cell's highest level, moved by r²SCAN's step from its k-point to the true top, and the gap of 3.7 eV is HSE06's by our DFT code. These values leave out spin–orbit coupling, which narrows the ground state's gap by 0.46 eV.", "As the Fermi level rises through the gap, the defect's charge goes from +1 to −1. (+1/−1) lies 1.50 eV above the valence-band top and 2.23 eV below the conduction-band bottom. It takes more than one electron at once (negative U), and there the charge 0 lies 0.25 eV higher.", "Counting from the valence-band top, the study from r²SCAN's energies, in the same gap, has (+1/−1) at 1.45 eV.", "At a charge of −1, it has 5 O at 2.15 to 2.59 Å, where Bi had 5 O at 2.16 to 2.53 Å. At a charge of +1, it has 5 O at 1.99 to 2.12 Å, where Bi had 5 O at 2.16 to 2.53 Å, and lies 0.5 Å off the site."], "on_the_method": {"known_error": "Twenty donors' levels were 0.13 eV from measured ones on average, but the eight deeper than 0.1 eV were 0.3 off and the worst 1.2."}}, "run_times": {"this_property": ["Our DFT code, r²SCAN single point (16 atoms, 48 k-points): 19 s on 4 vCPUs (AMD EPYC).", "Our DFT code, HSE06 single point with band energies (16 atoms, 48 k-points, bands at 3 k-points): 3.0 min on 16 vCPUs (AMD EPYC).", "Our DFT code, r²SCAN single point with band energies (16 atoms, 100 k-points, bands at 4 k-points): 12 s on 16 vCPUs (AMD EPYC).", "Our DFT code, r²SCAN DFPT Γ-point phonons, permittivity and Born charges with their ground state (16 atoms, 80 k-points, further k-points of its own for the field's response): 92 s on 16 vCPUs (AMD EPYC).", "pydefect, finite-size charge corrections, 19 runs: 2 to 4 s each on 4 vCPUs, summing to 57 s.", "Its runs, timed or not, include those on the perfect crystal, and the semilocal search for the defect's structures."]}}